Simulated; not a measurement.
{"formula": "Ti2S3", "space_group": "C2/c", "property": "magnetic ground state among collinear orders", "method": {"name": "r²SCAN", "program": "dft", "known_error": "On metals with no moment on V to Ni or in an f shell in our tests, it told rightly whether a magnet has a net moment or is an antiferromagnet in 4 of 7, gave moments to 7 of 18 that have no magnetic order, and made weak magnets' moments several times too large. Its competing phases and elements may have used any of our builds. Put on one zero, their energies agreed within 0.13 meV per atom in nine of ten, but about one magnetic run in fifty ended in another state."}, "notes": ["The moments are spins alone, and a site's is that within a sphere whose radius is about 0.4 of its atom's shortest bond.", "A label such as Ti1 counts that element's sites, in the structure's order.", "The crystal lies 47 meV per atom above another structure of this formula, one built by analogy with a form of Hf₂Se₃, in space group Cc."], "caution": "Some of these results are doubtful; see the notes after them.", "structure": {"cell": {"a": 10.379, "b": 5.971, "c": 11.785, "beta": 106.87}, "sites": [["Ti", "8f", 0.0458, 0.0838, 0.8832], ["Ti", "8f", 0.125, 0.4156, 0.1209], ["S", "4c", 0.25, 0.25, 0], ["S", "4e", 0, 0.5873, 0.25], ["S", "8f", 0.0879, 0.2529, 0.4989], ["S", "8f", 0.1639, 0.0795, 0.2477]], "relaxed_in": "r²SCAN", "starting_structure": "a calculated one from the Materials Project"}, "values": {"magnetic_order": "antiferromagnetic", "kind_of_order_is_decided_in_this_method": false, "net_moment_μB_per_formula_unit": 0.0, "site_moments_μB": {"Ti1": [0.17, -0.17], "Ti2": [0.28, -0.28]}, "list_of_orders": [{"order": "parallel spins (0.3 μB on only half of the Ti)", "energy_meV_per_magnetic_atom": 0}, {"order": "the ground state's order (spins opposed in all of the Ti1–Ti1 pairs at 2.99 Å, 1/3 of the Ti2–Ti2 pairs at 4.52 Å, all of the Ti1–Ti2 pairs at 4.54 Å, none at 4.56 Å and all of the Ti1–Ti1 pairs at 4.79 Å)", "energy_meV_per_magnetic_atom": 0.4}, {"order": "no moments", "energy_meV_per_magnetic_atom": 1.7}]}, "ground_state": {"method": "r²SCAN", "program": "dft", "energy_above_hull_meV_per_atom": 47}, "notes_on_the_results": {"notes": ["By their coarse meshes of k-points, the list's energies can be several meV off.", "The magnetic order is undecided, since the lowest states are too close to rank with confidence. One of them has a net moment of 0.4 μB per formula unit, and the values are for another. Spins are opposed in all of the Ti1–Ti1 pairs at 3.01 Å and in none at 3.32 Å. The spins form (1 0 −1) layers 1.5 Å apart, three up and three down. The pairs that S bridges at over 140° are Ti–S–Ti at 4.77 Å (180°), all opposed; and Ti–S–Ti at 4.81 Å (177 to 180°), 1/3 opposed. DFT often gives a metal weak moments that the real one lacks, so this one's may not be real.", "This is the lowest state found from ten collinear starts. The list's distances and energies, per Ti, are from rougher runs with fewer k-points, on the structure relaxed from parallel spins. With the two compared states relaxed and with the full k-points, this state lies 0.4 meV per Ti below parallel spins."]}}